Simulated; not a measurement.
{"formula": "KNaMnO2", "space_group": "Cccm", "property": "lattice thermal conductivity", "of": {"temperature_K": 300}, "method": {"name": "the phonons' Boltzmann equation with three-phonon, four-phonon and isotope scattering but none by spins, and wave-like tunnelling between branches, on forces from r²SCAN+U", "program": "The DFT code, phono3py 4.13 and FourPhonon 1.3, with our own scripts for the force constants", "known_error": "In our test of r²SCAN near 300 K on 7 crystals with such strongly damped phonons, it was typically a factor of 1.4 from the measured value, and mostly too low. None of those was a metal or a magnet, or held hydrogen."}, "notes": ["The crystal is taken as perfectly ordered, and any mixing of its elements on one kind of site, as in a solid solution, would usually lower the conductivity, and greatly if their masses differ widely.", "The conductivity is a mean over directions, for the perfect lattice as it is at 0 K, whether or not that survives to this temperature.", "The force constants were fitted to the forces in 70 randomly displaced supercells, with Born charges found by perturbation theory with PBEsol+U, on the crystal as relaxed in that, with a U of 3.9 eV on Mn.", "The forces are those of the antiferromagnetic state that was calculated, at 0 K. Heat that the spins carry is left out, and so is their scattering of phonons. That scattering would lower the lattice's part, above all where the spins are disordered. In our test at 300 K, MnF₂, MnO and MnTe, and NiO and Fe₂O₃ with a U, came out at 0.7 to 1.4 times their measured conductivities, but Cr₂O₃ at 3.4 times.", "The strongest bonds set the cubic forces' share, which says little of a loosely held atom.", "The carriers' medians are weighted by the heat that each mode carries, and that of the free path needn't be the product of the other two. These medians follow whichever modes still carry the heat, so more scattering can raise them.", "Branches are counted from the lowest at each wavevector.", "The phonons' mesh has 350 wavevectors, and a listed mode's share of the heat is that of all its equivalent wavevectors together. The modes nearest Γ also stand for the longer waves that the mesh misses, so their shares, and those of the lowest frequencies, depend on the mesh. The four-phonon rates are sampled at random, so the lifetime and share of a mode that is scattered mostly that way can be far off.", "Tunnelling between branches is in the conductivity, and is left out of the shares of the heat and of the medians.", "An element's sites are numbered in the order in which the structure lists them.", "The heat capacity and the diffusivity too are the vibrations' alone.", "Wavevectors q are in the reciprocal axes of the conventional cell.", "The remaining notes are on the crystal's structure and ground state.", "In our tests on oxides of divalent Mn or Ni, the gap in r²SCAN with a U was mostly too narrow, by up to 1.8 eV.", "r²SCAN+U can choose the wrong magnetic order, or give one to a crystal that really has none."], "caution": "Some of these results are doubtful; see the notes after them.", "values": {"conductivity_W_per_m_K": 1.6, "conductivity_by_axis_W_per_m_K": {"a": 1.3, "b": 1.4, "c": 1.9}, "isotopically_pure_conductivity_W_per_m_K": 1.6, "conductivity_in_100_nm_grains_W_per_m_K": 1.4, "conductivity_by_axis_within_one_100_nm_grain_W_per_m_K": {"a": 1.2, "b": 1.2, "c": 1.8}, "frequency_below_which_heat_is_carried_in_100_nm_grains_cm-1": {"50%": 84, "90%": 282}, "percent_of_heat_by_the_lowest_three_branches_in_100_nm_grains": 42, "lattice_thermal_diffusivity_mm2_per_s": 0.67, "isochoric_heat_capacity_MJ_per_m3_K": 2.34, "heat_carriers": {"median_free_path_nm": 3.8, "median_speed_km_per_s": 2.5, "median_lifetime_ps": 1.6, "percent_of_heat_capacity_that_carries_half_the_heat": 1.3}, "frequency_below_which_heat_is_carried_cm-1": {"50%": 62, "90%": 248}, "percent_of_heat_by_frequency_cm-1": {"0 to 50": 41, "50 to 100": 21, "100 to 150": 14, "150 to 200": 10, "200 to 250": 3, "250 to 300": 2, "300 to 350": 1, "350 to 400": 1, "400 to 450": 1, "over 450": 5}, "percent_of_heat_by_branch": {"1": 13, "2": 24, "3": 13, "4": 4, "5": 2, "6": 1, "7 to 60": 42}, "modes_that_carry_the_most_heat": [{"branch": 2, "at": "q = (0, 1/5, 0)", "equivalent_wavevectors": 2, "frequency_cm-1": 23, "speed_km_per_s": 3.2, "lifetime_ps": 40, "percent_of_heat": 5.3}, {"branch": 2, "at": "q = (1/5, 1/5, 1/7)", "equivalent_wavevectors": 8, "frequency_cm-1": 38, "speed_km_per_s": 2.8, "lifetime_ps": 9.5, "percent_of_heat": 3.1}, {"branch": 1, "at": "q = (1/5, 0, 1/7)", "equivalent_wavevectors": 4, "frequency_cm-1": 30, "speed_km_per_s": 2.9, "lifetime_ps": 16, "percent_of_heat": 2.9}, {"branch": 3, "at": "q = (0, 0, 1/7)", "equivalent_wavevectors": 2, "frequency_cm-1": 40, "speed_km_per_s": 5.7, "lifetime_ps": 7.2, "percent_of_heat": 2.9}, {"branch": 3, "at": "q = (0, 1/5, 0)", "equivalent_wavevectors": 2, "frequency_cm-1": 31, "speed_km_per_s": 4.2, "lifetime_ps": 11, "percent_of_heat": 2.6}, {"branch": 2, "at": "q = (1/5, 0, 0)", "equivalent_wavevectors": 2, "frequency_cm-1": 22, "speed_km_per_s": 3.0, "lifetime_ps": 21, "percent_of_heat": 2.5}, {"branch": 3, "at": "q = (1/5, 0, 0)", "equivalent_wavevectors": 2, "frequency_cm-1": 41, "speed_km_per_s": 5.6, "lifetime_ps": 5.8, "percent_of_heat": 2.5}, {"branch": 3, "at": "q = (1/5, 1/5, 0)", "equivalent_wavevectors": 4, "frequency_cm-1": 52, "speed_km_per_s": 4.9, "lifetime_ps": 4.3, "percent_of_heat": 2.4}], "heat_capacity_weighted_anharmonic_linewidth_percent_of_frequency": 5.8, "cubic_forces_at_classical_thermal_displacements_percent_of_harmonic": 24, "four_phonon_percent_of_heat_carrying_phonons_scattering": 26, "tunnelling_percent_of_conductivity": 31}, "structure": {"cell": {"a": 9.294, "b": 9.605, "c": 6.939}, "sites": [["K", "4a", 0, 0, 0.25], ["K", "4e", 0.25, 0.25, 0], ["Na", "8g", 0.3512, 0, 0.25], ["Mn", "8l", 0.1076, 0.7323, 0], ["O", "8h", 0, 0.3019, 0.25], ["O", "8l", 0.2216, 0.9152, 0]], "relaxed_in": "r²SCAN+U (U = 1.7 eV on Mn)", "starting_structure": "a calculated one from the Materials Project"}, "ground_state": {"method": "r²SCAN+U", "program": "dft", "energy_above_hull_meV_per_atom": 0, "magnetic_order": "antiferromagnetic"}, "notes_on_the_results": {"notes": ["The conductivity would be 37% higher without four-phonon scattering, and unchanged in the relaxation-time approximation.", "Our own correction for the longest sound waves, which phono3py's mesh samples poorly, gives 10% of the conductivity.", "The grains' walls are taken to scatter every phonon. The conductivity in grains includes 0.49 W/(m K) of tunnelling, which was calculated again with the walls' scattering added to the modes' widths. The values by axis within one grain include tunnelling.", "Tunnelling isn't calculated again for the mean values without four-phonon scattering and with one isotope of each element, but is held at 0.49 W/(m K).", "By the fitted force constants, the lowest optical mode at Γ is 45 cm⁻¹, moving the atoms mostly along b, with 71% of its kinetic energy on K (70% on K2), 12% on Mn and 11% on Na; and the lowest mode of the waves that double the cell, at the zone-boundary point q = (1, 0, 0), is 31 cm⁻¹, with 70% of its kinetic energy on K (68% on K2), 15% on Mn and 10% on Na. Under 40 cm⁻¹ the fit can be off by tens of cm⁻¹, and can hide a weak instability. A mode can be low because its atoms are heavy, so these shares needn't show which atom is held most loosely.", "At 300 K its phonons are strongly damped. Heat then also shifts their frequencies, which is left out, and can change the value by a third or more.", "A separate calculation of its harmonic spectrum, by frozen waves, found no imaginary mode at its own wavevectors."]}, "run_times": {"this_property": ["Drawing of randomly displaced supercells: 2 s on 4 vCPUs (Intel Xeon).", "r²SCAN+U single point, 74 runs (spin-polarised): from 14 s (80 atoms, 4 k-points) to 91 s (100 atoms, 12 k-points) on 16 vCPUs (AMD EPYC), summing to 47 min.", "PBEsol+U single point, 2 runs (20 atoms, spin-polarised): 18 s (32 k-points) and 45 s (128 k-points) on 4 vCPUs (AMD EPYC).", "PBEsol+U relaxation (20 atoms, 32 k-points, spin-polarised, 5 steps): 15 s on 16 vCPUs (AMD EPYC).", "PBEsol+U single point with band energies, 2 runs (20 atoms, 128 k-points, spin-polarised): 18 s (bands at 17 k-points) and 29 s (bands at 56 k-points) on 16 vCPUs (AMD EPYC).", "PBEsol+U DFPT permittivity and Born charges with their ground state (20 atoms, 48 k-points, further k-points of its own for the field's response, spin-polarised): 69 s on 16 vCPUs (AMD EPYC).", "phono3py and FourPhonon, phonon Boltzmann transport with three-phonon scattering and randomly sampled four-phonon processes, after a fit of force constants to given forces (20 atoms, 350 three-phonon q-points): 3.5 min on 16 vCPUs (AMD EPYC).", "Together these used 14 vCPU-hours."]}}